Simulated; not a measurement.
{"reaction": "[CrO₂(OH)₂] + C₆H₈O₇ ⇌ [CrO₂(C₆H₇O₇)(OH)] + H₂O", "what": "Exchange of hydroxide, oxide or water for C₆H₈O₇, to give Cr(VI) with 1 × citrate, at a net charge of 0", "ligand": {"name": "citrate", "as_a_neutral_molecule": "C₆H₈O₇", "SMILES_without_its_movable_protons,_and_with_its_donors_numbered": "[O-:1]C(CC([O-:4])=[O:5])(CC([O-:6])=[O:7])C([O-:2])=[O:3]"}, "about": "An equilibrium in water at 25 °C and infinite dilution, of the sort that decides what wet etches, cleans and polishes dissolve and keep in solution. A complex here has one central atom, and is given in its lowest form found, with whatever number of bound waters that has. Ions and ligands are crossed to fill series, so many of these species would really precipitate, polymerise or react further, or form too slowly to be seen, and none of that is considered.", "series": ["Exchange of hydroxide, oxide or water for C₆H₈O₇, to give M(VI) with 1 × citrate, at a net charge of 0", "Exchange of hydroxide, oxide or water for L, with a charge of 0, to give Cr(VI) with 1 × L, at a net charge of 0", "Exchange of hydroxide, oxide or water for C₆H₈O₇, to give Cr(VI) with n × citrate, at a net charge of 0", "Exchange of hydroxide, oxide or water for C₆H₈O₇, to give Cr(VI) with 1 × citrate, at a net charge of q"], "method": {"solvent": "There are two models of the water, both inside a continuum. The fuller one gives each solute 12 explicit outer waters, beyond any that are bound to its centre. The other has no outer waters. The continuum has no hydrogen bonds, and hydrates small or highly charged ions too weakly, so without outer waters a reaction that neutralises charge is often too favourable by many powers of ten.", "structures": "The learned potential OrbMol-v2, with a cheap continuum and corrections from DFT, searched the number of bound waters, the donors, the protons' places, the shape and the conformation. The lowest forms were then relaxed in B3LYP-D4 by PySCF, in C-PCM water with SMD's radii, with def2-SVP on H to F, def2-TZVP on heavier atoms (less the main groups' f functions), and diffuse functions on N, chalcogens and halogens. They were ranked by their free energy in ωB97M-V, the main method, less 8 kJ/mol for each bound water, which is our estimate of its gain from outer waters. The lowest was given outer waters, as were any close second and any likely form with one or two more bound waters, which may last only among outer ones. The lowest of those was then taken, by that method and the potential's vibrations, or by DFT's own where those were in doubt. It's used in every method. The model with no outer waters uses the form from which that cluster was begun, which needn't be its own lowest. Except under its clusters, a species is described below as it is with no outer waters.", "outer_waters": "The learned potential searched about 250 arrangements of the outer waters on that form, and B3LYP-D4 relaxed the whole of the likeliest cluster in which the solute keeps its protons and ligands. Its vibrations are from one-sided differences of DFT's forces, less the potential's estimate of their anharmonic error. A solute X has the chemical potential of X(H₂O)₁₂, less that of (H₂O)₁₂ at a twelfth of the liquid's concentration. One minimum so stands for the liquid's many arrangements. Bound waters may come off as it relaxes, which leaves more than 12 outer ones, and those further ones are subtracted at water's own chemical potential. The solute's conformation isn't searched again among the waters, so it may keep an inner hydrogen bond that they would really open. A free ligand, or an ion with only water's ligands, usually has the mean of two or three independent searches. Any CCSD(T) value with outer waters is ωB97M-V's, plus what CCSD(T) changes in the reaction without them, in which each proton is for this counted as H₃O⁺ less H₂O. There is none if a species has another form among the waters.", "free_energies": "All methods share the terms for nuclear motion: a rigid rotor with B3LYP-D4's unscaled harmonic vibrations, from differences of its forces, with Grimme's free-rotor entropy for modes under about 100 cm⁻¹. Small imaginary wavenumbers, which waters' nearly free turns often give, count as real. The terms include the spin's multiplicity and the symmetry number, which for a complex and its clusters is that of its donors on the nearest ideal polyhedron, halved if it's chiral and its ligand isn't. A linear complex has the whole molecule's, if that is larger. Other forms, conformers and orbital degeneracy aren't counted. Solutes are at 1 mol/L, and water is the pure liquid.", "stand_ins": "So it searched again, with a closed-shell element standing in for the centre, for the outer waters of [CrO₂(OH)₂], and for the outer waters of [CrO₂(C₆H₇O₇)(OH)]. DFT relaxed both results with the real element, and the second was taken if it was clearly lower or a new form.", "open_forms": "Where one of the free ligand's lowest forms was closed by a hydrogen bond from an acidic OH, its open conformers were searched too, and the lowest was also given outer waters, unless it lay far higher.", "energies": "Final energies are single points by PySCF, in the def2-TZVPD basis with density fitting, in SMD's continuum of water at 25 °C, with SMD18's radii for Br and I and at least 2 Å for each metal. Elements past Kr have def2's scalar-relativistic core potentials, and there is no other relativity, no spin–orbit coupling and no counterpoise correction. The second continuum is C-PCM, with 1.2 times the van der Waals radii (1.32 Å for H, and at least 2.4 Å for metals) and no surface tensions. The values in a vacuum are on the same structures. There most ions with two or more negative charges don't bind their last electrons, which only the basis holds in.", "water": "With outer waters, a water molecule's chemical potential is the step from (H₂O)₁₂ to (H₂O)₁₃, by the means of about 16 searches of each. Without them, it's that of one molecule in the continuum, at 55.34 mol/L.", "properties": "Charges, spins and Wiberg's bond orders are of ωB97M-V's orbitals in SMD, in intrinsic atomic orbitals that are built on the free atoms' Hartree–Fock orbitals. The frontier levels are that calculation's too, where the lowest empty one is often a diffuse state, and the dipole is about the centre of mass.", "tests": "Of 464 species that were searched again with twice the starts, 13 came out over 14 kJ/mol lower with outer waters, which is 2.5 powers of ten in a constant, and 13 as much higher. The largest fall was 25 kJ/mol. Of 925 searches of outer waters on ions that had several, 1 ended over 25 kJ/mol above their middle one, or the lower of two. Such a stray is left out, but wouldn't be noticed in a complex with a ligand, which nearly always has only one. In 189 reactions with no outer waters, ωB97M-V/def2-QZVPPD was 2.9 kJ/mol from the main method on average (4.2% of their free energies' mean size). In 189 reactions with no outer waters, ωB97M-V by Psi4 was 0.9 kJ/mol from the main method on average (1.3% of their free energies' mean size).", "runs": "The runs below include those on rival forms, whose warnings needn't apply to the forms that are used."}, "doubts": ["Some of these results are doubtful; see the notes after them."], "results": [{"model": "with 12 outer waters", "equation": "[CrO₂(OH)₂] + C₆H₈O₇ ⇌ [CrO₂(C₆H₇O₇)(OH)] + H₂O", "known_error": "We found too few measured constants of this sort to check it. As a rough guide, this is the check of our binding constants. Against 553 binding constants that were measured, or follow from measured constants, ωB97M-V's values with 12 outer waters were 2.5 powers of ten off on average (50% of their mean size), with a mean error of +1.8.", "scatter": "Independent searches of one solute's outer waters scatter by about 6 kJ/mol, which here is a standard deviation of about 1.4 in the value.", "log₁₀ K of exchange": {"ωB97M-V": -3.1, "PBE0-D3(BJ)": -3.0, "r²SCAN-D4": -3.2}, "agreement": "The 3 methods agree in sign, and span 0.2, or 6% of ωB97M-V's value. They share the structures and the model of the water, whose errors aren't in that spread."}, {"model": "with no outer waters", "equation": "[CrO₂(OH)₂] + C₆H₈O₇ ⇌ [CrO₂(C₆H₇O₇)(OH)] + H₂O", "known_error": "We found too few measured constants of this sort to check it. As a rough guide, this is the check of our binding constants. Against 553 binding constants that were measured, or follow from measured constants, ωB97M-V's values with no outer waters were 9.3 powers of ten off on average (185% of their mean size), with a mean error of +9.3.", "log₁₀ K of exchange": {"ωB97M-V": -3.5, "PBE0-D3(BJ)": -2.7, "r²SCAN-D4": -2.2, "LC-ωPBE-D3(BJ)": -2.5}, "agreement": "The 4 methods agree in sign, and span 1.3, or 37% of ωB97M-V's value. They share the structures and the model of the water, whose errors aren't in that spread.", "in_another_continuum": {"ωB97M-V in C-PCM": -4.1}}], "free_energy's_parts_kJ_per_mol": {"ωB97M-V energy in a vacuum": 6.3, "ωB97M-V SMD solvation": -6.5, "B3LYP-D4 nuclear motion, with spin and symmetry": 20.3, "total with no outer waters": 20.1, "ωB97M-V change to the model with outer waters": -2.7, "total with 12 outer waters": 17.5}, "species": [{"species": "[CrO₂(OH)₂]", "spin": "singlet", "coordination_number": 4, "shape": "tetrahedral", "bonds_to_the_centre": [{"donor": "O", "B3LYP-D4_lengths_Å": [1.563, 1.567], "ωB97M-V_bond_orders": [1.8, 1.78]}, {"donor": "OH", "B3LYP-D4_lengths_Å": [1.745, 1.745], "ωB97M-V_bond_orders": [0.86, 0.86]}], "ωB97M-V_charges_e": {"Cr": 1.5, "OH, on average": -0.29, "O, on average": -0.46}, "most_positive_proton": {"on": "O", "ωB97M-V_charge_e": 0.434, "B3LYP-D4_bond_length_Å": 0.977}, "ωB97M-V_levels_eV": {"highest filled": -11.631, "lowest empty": -1.457}, "ωB97M-V_dipole_D": 4.9, "ωB97M-V_SMD_solvation_energy_kJ_per_mol": -52.8, "B3LYP-D4_zero_point_energy_kJ_per_mol": 88.1, "symmetry_number": 2, "searched": {"relaxations by the learned potential": 264, "constitutions ranked by DFT": 10, "forms that DFT began to relax": 7}, "its_clusters_with_outer_waters": [{"hydrogen_bonds_given_to_the_outer_waters": 2, "hydrogen_bonds_taken_from_them": 3, "ωB97M-V_charge_on_them_e": 0.17, "B3LYP-D4_bonds_to_the_centre_Å": {"O": [1.57, 1.574], "OH": [1.712, 1.745]}, "ωB97M-V_chemical_potential_less_that_with_no_outer_waters_kJ_per_mol": 12.2}, {"hydrogen_bonds_given_to_the_outer_waters": 2, "hydrogen_bonds_taken_from_them": 3, "ωB97M-V_charge_on_them_e": 0.18, "B3LYP-D4_bonds_to_the_centre_Å": {"O": [1.571, 1.579], "OH": [1.722, 1.729]}, "ωB97M-V_chemical_potential_less_that_with_no_outer_waters_kJ_per_mol": 8.1}]}, {"species": "C₆H₈O₇", "spin": "singlet", "the_ligands'_movable_protons_are_on": {"alcohol O": 1, "carboxyl O (like atom 4)": 2, "carboxyl O (like atom 2)": 1}, "most_positive_proton": {"on": "O", "ωB97M-V_charge_e": 0.437, "B3LYP-D4_bond_length_Å": 0.977}, "ωB97M-V_most_negative_donor's_charge_e": -0.63, "ωB97M-V_levels_eV": {"highest filled": -10.718, "lowest empty": 0.805}, "ωB97M-V_dipole_D": 6.27, "ωB97M-V_SMD_solvation_energy_kJ_per_mol": -93.7, "B3LYP-D4_zero_point_energy_kJ_per_mol": 398.0, "symmetry_number": 1, "searched": {"relaxations by the learned potential": 528, "constitutions ranked by DFT": 5, "forms that DFT began to relax": 12}, "other_forms": [{"form": "C₆H₈O₇", "spin": "singlet", "the_ligands'_movable_protons_are_on": {"alcohol O": 1, "carboxyl O (like atom 4)": 2, "carboxyl O (like atom 2)": 1}, "conformation": "closed by a hydrogen bond from an acidic OH to another of its oxygens", "free_energy_above_it_with_no_outer_waters_kJ_per_mol": {"ωB97M-V": 4.2, "PBE0-D3(BJ)": 1.1, "r²SCAN-D4": 2.1, "LC-ωPBE-D3(BJ)": 2.2}}], "forms_compared_with_outer_waters": {"about": "Each is from its own search, and as DFT left it. Their free energies are by ωB97M-V and the learned potential's vibrations, and are unsure by about 10 kJ/mol. ", "forms": [{"form": "C₆H₈O₇", "spin": "singlet", "the_ligands'_movable_protons_are_on": {"alcohol O": 1, "carboxyl O (like atom 4)": 2, "carboxyl O (like atom 2)": 1}, "free_energy_kJ_per_mol": 0}, {"form": "C₆H₈O₇", "spin": "singlet", "the_ligands'_movable_protons_are_on": {"alcohol O": 1, "carboxyl O (like atom 4)": 2, "carboxyl O (like atom 2)": 1}, "conformation": "closed by a hydrogen bond from an acidic OH to another of its oxygens", "free_energy_kJ_per_mol": 3}]}, "its_clusters_with_outer_waters": [{"hydrogen_bonds_given_to_the_outer_waters": 3, "hydrogen_bonds_taken_from_them": 6, "ωB97M-V_charge_on_them_e": 0.13, "ωB97M-V_chemical_potential_less_that_with_no_outer_waters_kJ_per_mol": -11.0}, {"hydrogen_bonds_given_to_the_outer_waters": 3, "hydrogen_bonds_taken_from_them": 5, "ωB97M-V_charge_on_them_e": 0.15, "ωB97M-V_chemical_potential_less_that_with_no_outer_waters_kJ_per_mol": -15.3}, {"hydrogen_bonds_given_to_the_outer_waters": 3, "hydrogen_bonds_taken_from_them": 6, "ωB97M-V_charge_on_them_e": 0.14, "ωB97M-V_chemical_potential_less_that_with_no_outer_waters_kJ_per_mol": -0.6}]}, {"species": "[CrO₂(C₆H₇O₇)(OH)]", "spin": "singlet", "coordination_number": 4, "shape": "tetrahedral", "bonds_to_the_centre": [{"donor": "alcohol O of C₆H₇O₇", "B3LYP-D4_lengths_Å": [1.737], "ωB97M-V_bond_orders": [0.8]}, {"donor": "O", "B3LYP-D4_lengths_Å": [1.563, 1.569], "ωB97M-V_bond_orders": [1.81, 1.79]}, {"donor": "OH", "B3LYP-D4_lengths_Å": [1.744], "ωB97M-V_bond_orders": [0.88]}], "ωB97M-V_charges_e": {"Cr": 1.47, "C₆H₇O₇": -0.3, "O, on average": -0.44, "OH": -0.28}, "the_ligands'_movable_protons_are_on": {"carboxyl O (like atom 4)": 2, "carboxyl O (like atom 2)": 1}, "most_positive_proton": {"on": "O", "ωB97M-V_charge_e": 0.439, "B3LYP-D4_bond_length_Å": 0.974}, "ωB97M-V_levels_eV": {"highest filled": -10.552, "lowest empty": -1.639}, "ωB97M-V_dipole_D": 6.53, "ωB97M-V_SMD_solvation_energy_kJ_per_mol": -122.2, "B3LYP-D4_zero_point_energy_kJ_per_mol": 426.0, "symmetry_number": 1, "searched": {"relaxations by the learned potential": 308, "constitutions ranked by DFT": 27, "forms that DFT began to relax": 9}, "B3LYP-D4_harmonic_wavenumbers_cm⁻¹": "30 36 45 56 66 83 92 100 125 150 190 219 241 247 280 289 306 338 348 360 394 409 454 484 487 541 577 605 614 622 672 699 720 732 774 810 835 901 912 941 976 1042 1055 1063 1102 1130 1161 1195 1203 1249 1266 1287 1303 1340 1383 1384 1399 1416 1762 1773 1789 3072 3080 3125 3141 3638 3684 3695 3726", "B3LYP-D4_atoms_Å": "Cr 0.000 0.000 0.000; O -1.564 0.174 -0.736; C -2.677 1.056 -0.727; C -2.548 2.203 0.278; C -1.429 3.173 -0.026; O -0.782 3.162 -1.055; O -1.172 4.094 0.903; C -3.937 0.207 -0.474; C -3.958 -0.546 0.837; O -3.106 -0.511 1.702; O -5.064 -1.288 0.940; C -2.817 1.623 -2.168; O -2.055 1.073 -3.098; O -3.629 2.482 -2.433; H -3.490 2.773 0.283; H -2.421 1.802 1.293; H -4.829 0.851 -0.514; H -4.048 -0.534 -1.281; O 0.087 0.887 1.284; O 1.224 0.479 -1.146; O 0.242 -1.511 0.345; H -5.064 -1.763 1.793; H -1.740 4.001 1.689; H 1.405 1.440 -1.172; H -1.452 0.416 -2.694", "its_clusters_with_outer_waters": [{"hydrogen_bonds_given_to_the_outer_waters": 3, "hydrogen_bonds_taken_from_them": 4, "ωB97M-V_charge_on_them_e": 0.22, "B3LYP-D4_bonds_to_the_centre_Å": {"alcohol O of C₆H₇O₇": [1.747], "O": [1.565, 1.574], "OH": [1.715]}, "ωB97M-V_chemical_potential_less_that_with_no_outer_waters_kJ_per_mol": -10.5}], "the_first_cluster's_B3LYP-D4_atoms_Å": "Cr 0.000 0.000 0.000; O -1.730 0.184 -0.166; C -2.813 0.848 0.461; C -2.378 1.811 1.569; C -1.534 2.973 1.095; O -1.487 3.302 -0.086; O -0.863 3.640 2.005; C -3.784 -0.226 1.018; C -3.150 -1.004 2.153; O -2.200 -1.761 1.975; O -3.685 -0.774 3.331; C -3.565 1.607 -0.661; O -3.183 1.347 -1.897; O -4.492 2.355 -0.422; H -3.277 2.229 2.048; H -1.839 1.260 2.351; H -4.702 0.267 1.357; H -4.024 -0.927 0.206; O 0.455 0.737 1.303; O 0.761 0.691 -1.372; O 0.377 -1.527 0.061; H -3.197 -1.296 4.079; H -0.895 3.237 2.955; H 0.897 1.712 -1.351; H -2.412 0.740 -1.876; O -4.824 4.425 -2.321; H -5.507 4.203 -2.972; H -4.829 3.677 -1.686; O -2.429 -2.006 5.208; H -2.553 -2.978 5.050; H -1.504 -1.829 4.919; O 1.198 0.871 4.374; H 1.920 1.161 3.751; H 1.619 0.801 5.244; O -2.770 -4.648 4.628; H -2.534 -5.243 5.355; H -2.128 -4.859 3.902; O -1.045 -5.121 2.562; H -0.174 -4.675 2.715; H -0.832 -6.058 2.439; O 1.991 3.809 1.344; H 1.866 3.641 0.387; H 1.075 3.864 1.674; O 0.989 3.246 -1.246; H 1.118 3.712 -2.088; H 0.086 3.482 -0.931; O 1.282 -3.730 2.995; H 1.798 -4.093 3.730; H 0.890 -2.890 3.344; O -0.828 2.663 4.360; H -0.067 2.023 4.401; H -0.629 3.351 5.013; O 3.123 1.700 2.667; H 2.729 2.445 2.143; H 3.289 0.999 2.019; O -2.233 4.057 -3.329; H -3.150 4.225 -3.013; H -2.028 3.181 -2.967; O -0.060 -1.518 3.835; H -0.683 -1.431 3.087; H 0.385 -0.645 3.949"}], "notes_on_the_results": {"doubts": ["[CrO₂(OH)₂]: Other clusters with outer waters were dropped as DFT relaxed them (in 6 attempts, a hydroxide or hydronium ion split off), so any that lasted may be untypical."]}, "run_times": ["a search by a learned potential (OrbMol-v2, with a cheap continuum), with single points by B3LYP-D4 in C-PCM water in PySCF, 2 runs (3 to 13 atoms): 18 to 126 s each on 8 vCPUs (AMD EPYC).", "relaxation of the likeliest forms by B3LYP-D4 in C-PCM water, in PySCF, 3 runs (3 to 10 atoms): 17 to 197 s each on 4 vCPUs (AMD EPYC).", "a search by a learned potential (OrbMol-v2, with a cheap continuum), with single points and forces by B3LYP-D4 in C-PCM water in PySCF (13 atoms): 96 s on 8 vCPUs (Intel Xeon).", "vibrations by B3LYP-D4 in C-PCM water, in PySCF, 2 runs (3 to 7 atoms): 5 to 105 s each on 4 vCPUs (AMD EPYC).", "def2-TZVPD single points in PySCF, in four functionals in SMD water, and in ωB97M-V also in C-PCM and a vacuum, 10 runs (3 to 21 atoms): 11 to 1,113 s each on 4 vCPUs (AMD EPYC, Intel Xeon).", "a search for forms with more bound waters by a learned potential (OrbMol-v2, with a cheap continuum), with single points by B3LYP-D4 in C-PCM water in PySCF, 2 runs (10 to 28 atoms): 20 to 99 s each on 8 vCPUs (AMD EPYC, Intel Xeon).", "a search of outer waters by a learned potential (OrbMol-v2, with a cheap continuum), 10 runs (43 to 61 atoms): 416 to 1,685 s each on 32 vCPUs (AMD EPYC, Intel Xeon).", "relaxation with outer waters by B3LYP-D4 in C-PCM water, in PySCF, 12 runs (43 to 57 atoms): 641 to 2,884 s each on 16 vCPUs (AMD EPYC, Intel Xeon).", "a search of outer waters by a learned potential (OrbMol-v2, with a cheap continuum), with a closed-shell stand-in for the centre, 4 runs (43 to 61 atoms): 817 to 1,589 s each on 32 vCPUs (AMD EPYC).", "vibrations with outer waters by B3LYP-D4 in C-PCM water, in PySCF, 15 runs (43 to 61 atoms): 1,590 to 9,159 s each on 32 vCPUs (AMD EPYC, Intel Xeon).", "def2-TZVPD single points in PySCF, in three functionals in SMD water, 2 runs (43 atoms): 872 to 1,021 s each on 16 vCPUs (AMD EPYC).", "a search by a learned potential (OrbMol-v2, with a cheap continuum), with single points by B3LYP-D4 in C-PCM water in PySCF (21 atoms): 308 s on 16 vCPUs (AMD EPYC).", "relaxation of the likeliest forms by B3LYP-D4 in C-PCM water, in PySCF, 2 runs (21 atoms): 449 to 549 s each on 8 vCPUs (AMD EPYC).", "a search by a learned potential (OrbMol-v2, with a cheap continuum), with single points and forces by B3LYP-D4 in C-PCM water in PySCF, 2 runs (21 to 31 atoms): 368 to 1,114 s each on 16 vCPUs (AMD EPYC).", "vibrations by B3LYP-D4 in C-PCM water, in PySCF, 3 runs (21 to 25 atoms): 385 to 1,499 s each on 16 vCPUs (AMD EPYC).", "def2-TZVPD single points in PySCF, in three functionals in SMD water, 7 runs (57 to 61 atoms): 830 to 2,733 s each on 32 vCPUs (AMD EPYC, Intel Xeon).", "relaxation of the likeliest forms by B3LYP-D4 in C-PCM water, in PySCF (28 atoms): 1,337 s on 16 vCPUs (Intel Xeon).", "def2-TZVPD single points in PySCF, in four functionals in SMD water, and in ωB97M-V also in C-PCM and a vacuum, 4 runs (25 atoms): 1,349 to 1,456 s each on 8 vCPUs (AMD EPYC).", "relaxation with outer waters by B3LYP-D4 in C-PCM water, in PySCF, 2 runs (61 atoms): 3,197 to 7,534 s each on 32 vCPUs (AMD EPYC)."]}